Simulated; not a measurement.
{"formula": "BaTiO3", "space_group": "P4mm", "property": "point defect", "of": {"defect": "Cl on O's site", "site": ["O", "1b", 0.5, 0.5, 0.0391]}, "method": {"name": "DD-RSH-CAM supercell at one k-point, with the atoms relaxed from where r²SCAN left them after a search in PBEsol, and corrected for its size, with r²SCAN's changes of energy in a larger supercell of 130 atoms", "program": "VASP 6.6.1, with our DFT code for the band gap and the permittivities, and pydefect 0.10.1 for the correction", "known_error": "Seventeen donors' levels were 0.19 eV from measured ones on average, but the six deeper than 0.1 eV were 0.4 off and the worst 1.7; those tests had no larger supercell and no relaxation in the hybrid."}, "notes": ["Only the nearest neighbours are listed, so longer bonds may be left out. An element's sites are numbered in the order in which the structure lists them.", "The remaining notes are on the crystal's structure and ground state.", "The gap in r²SCAN is typically 20 to 30% too narrow, by our tests."], "caution": "Some of these results are doubtful; see the notes after them.", "values": {"host_band_gap_eV": 4.34, "stable_charges": [1, 0], "further_charges_may_be_stable": true, "transition_levels": [{"charges": "+1/0", "above_valence_band_eV": 3.21, "below_conduction_band_eV": 1.13}], "capture_of_a_carrier": {"charge_before": 0, "captures": "hole", "zero_phonon_line_eV": 3.21, "relaxation_energy_eV": 0.86, "mean_phonon_energy_meV": 87, "huang_rhys_factor": 9.9, "classical_barrier_to_nonradiative_capture_eV": 1.6, "emission_peak_if_radiative_eV": 2.35, "emission_width_at_300_K_eV": 0.67}}, "structure": {"cell": {"a": 3.972, "c": 4.113}, "sites": [["Ba", "1a", 0, 0, 0], ["Ti", "1b", 0.5, 0.5, 0.4819], ["O", "1b", 0.5, 0.5, 0.0391], ["O", "2c", 0.5, 0, 0.5222]], "relaxed_in": "r²SCAN", "starting_structure": "a measured one from the Crystallography Open Database"}, "ground_state": {"method": "r²SCAN", "program": "our DFT code", "energy_above_hull_meV_per_atom": 0, "magnetic_order": "none"}, "notes_on_the_results": {"notes": ["By its imaginary polar vibration the perfect crystal would distort at 0 K, and these numbers are for the undistorted form.", "Charges from +1 to −1 were calculated, in a supercell of 60 atoms whose images lie 9.8 Å apart. There, at one mean-value k-point, away from Γ, VASP relaxed 13 defect structures with PBEsol, and then, with r²SCAN, the best at each charge that the defect held. A relaxation stops, often at its first step in the second functional, once it is predicted to gain under 4 meV more in the first or 8 meV in the second, and that gain is counted. One that runs out of steps may have up to 50 meV left. The size correction (after Kumagai and Oba) uses a static permittivity taken as 21 to over 200 by axis. In our DFT code's perturbation theory with r²SCAN a polar vibration is imaginary, at 129i cm⁻¹, so the crystal has no static permittivity of its own, and that vibration is taken as real and very soft. Each of two sites of O had its own search through the charges. The numbers here are for the site O1, on which the defect costs least in r²SCAN, to within 0.05 eV, at a charge of +1.", "VASP then relaxed the perfect cell and two of the defect's structures in DD-RSH-CAM, on the same lattice. The perfect cell's atoms moved by up to 0.03 Å, which gained 0.13 eV, and the defect's structures were given the same moves beforehand. The valence-band top is the perfect cell's highest level, moved by r²SCAN's step from its k-point to the true top. The gap of 4.34 eV is DD-RSH-CAM's by our DFT code on r²SCAN's structure, plus the 0.06 eV by which relaxing widened it at the cell's k-point. DD-RSH-CAM's share of exact exchange falls from 100% at short range to 18% at long range, which is the inverse of the crystal's electronic permittivity, and is half way between at 0.3 Å. Where a band edge is made of d levels whose shell isn't full, DD-RSH-CAM's gap can be far too wide: by 1 to 3 eV in the monoxides from MnO to NiO (Liu et al., 2020, J. Phys.: Condens. Matter 32, 015502). In our tests it is 0.7 eV too wide in TiO₂, whose shell is empty, and in LiCoO₂, whose cobalt has no moment, it is 6.5 eV where HSE06 gives 4.2.", "With r²SCAN, VASP also relaxed the states that are stable or nearly so in a larger supercell, of 130 atoms whose images lie 12.6 Å apart, and corrected them likewise. That changed their energies by −0.01 eV at +1. DD-RSH-CAM wasn't run in that cell, and its energies at those charges are given the same changes.", "As the Fermi level rises through the gap, the defect's charge goes from +1 to 0. (+1/0) lies 3.21 eV above the valence-band top and 1.13 eV below the conduction-band bottom. No negative state was found to be stable in the gap.", "Counting from the valence-band top, the study from r²SCAN's energies, in HSE06's gap of 3.3 eV, has (+1/0) shallow, under 0.01 eV from the conduction-band bottom by a hydrogen-like model.", "At a charge of +1, it has 2 Ti at 2.38 to 2.41 Å and 4 Ba at 2.90 to 2.94 Å, where O had 2 Ti at 1.78 to 2.34 Å and 4 Ba at 2.82 Å. At a charge of 0, with one unpaired electron and 92% of the atoms' spin on one Ti, it has 2 Ti at 2.39 Å and 4 Ba at 2.90 to 2.93 Å, where O had 2 Ti at 1.78 to 2.34 Å and 4 Ba at 2.82 Å.", "The defect's own relaxation in DD-RSH-CAM gained 0.14 eV at +1 and 0.74 eV at 0.", "At a charge of 0 the defect can capture a hole from the valence-band top, which frees 3.21 eV. The atoms then move, by 1.7 amu^½ Å in mass-weighted distance, and give 0.86 eV to phonons, so the emission peaks at 2.35 eV. Of that relaxation, 0.10 eV is the correction for the cell's size, mostly for the ions' polarisation beyond it. The motion and its forces are only those within the cell. By the forces that set off that motion, the phonons' mean energy is 87 meV, and so the Huang–Rhys factor is 9.9. That makes the band 0.64 eV wide at half its height in the cold, and 0.67 eV at 300 K. The two states' parabolas cross 1.6 eV up, which is the classical barrier to capture without light. Any error in DD-RSH-CAM's gap passes into these energies. Stiff modes rule the phonons' mean energy, so the Huang–Rhys factor is a lower bound. This hybrid's light wasn't checked against measurement.", "At a charge of −1 the extra electrons spread widely from each of the search's usual starting structures that settled in PBEsol, whose conduction band lies too low. So two distorted starting structures were relaxed again at a k-point where that band lies 0.15 eV higher. None gave a settled structure with those electrons localised in the gap. A DX centre isn't ruled out.", "The levels on the other site are only for information, and are from r²SCAN's energies in the first supercell, counted from HSE06's valence-band top. On O2 it costs 0.36 eV more in mid-gap, and has (+1/0) shallow, under 0.01 eV from the conduction-band bottom by a hydrogen-like model.", "Another form of this crystal is 2 meV per atom lower, so this one may be unstable to a distortion that this supercell can't hold."]}, "run_times": {"this_property": ["Our DFT code, r²SCAN DFPT permittivity and Born charges with their ground state (5 atoms, 250 k-points, further k-points of its own for the field's response): 17 s on 4 vCPUs (Intel Xeon).", "Our DFT code, RPA@r²SCAN dielectric matrix at one q-point with its ground state (5 atoms, 8 k-points, 582 empty bands, 150 eV screening cutoff): 5 s on 4 vCPUs (AMD EPYC).", "Our DFT code, DD-RSH-CAM single point (5 atoms, 128 k-points): 12 s on 16 vCPUs (AMD EPYC).", "Our DFT code, r²SCAN single point (5 atoms, 128 k-points): 5 s on 4 vCPUs (AMD EPYC).", "Our DFT code, HSE06 single point (5 atoms, 128 k-points): 11 s on 16 vCPUs (AMD EPYC).", "Our DFT code, r²SCAN single point with band energies (5 atoms, 250 k-points, bands at 4 k-points): 5 s on 4 vCPUs (AMD EPYC).", "Our DFT code, r²SCAN DFPT Γ-point phonons, permittivity and Born charges with their ground state (5 atoms, 250 k-points, further k-points of its own for the field's response): 31 s on 4 vCPUs (Intel Xeon).", "pydefect, finite-size charge corrections, 20 runs: 2 to 3 s each on 4 vCPUs, summing to 52 s.", "Its runs, timed or not, include those on the perfect crystal, and the semilocal search for the defect's structures."]}}